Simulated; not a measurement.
{"formula": "CsCoAmSe3", "space_group": "Cmcm", "property": "electric field gradients and quadrupole couplings", "method": {"name": "r²SCAN+rVV10", "program": "dft", "known_error": "In our tests on 74 crystals, none a known magnet or with a U, 83 quadrupole couplings lay typically 10% from the measured ones, but small ones can be far off, and in four salts with nearly degenerate d orbitals Fe's Mössbauer splittings were mostly 1.6 to 3 times too large."}, "notes": ["The gradients are for atoms at rest. Vzz is the tensor's principal value of largest size. A coupling is the size of eQVzz/h, for the isotope's tabulated quadrupole moment Q (Stone, IAEA, INDC(NDS)-0833, 2021). A site's number counts its element's sites in the structure's order.", "Spin–orbit coupling is left out, which can move the gradients at and beside Am. In our tests it moved some heavy elements' by next to nothing, and Bi's in Bi₂Se₃ by over half.", "The gradients are those of the magnetic state, whose order, uneven filling of the orbitals or slight distortion can give a site a gradient or an asymmetry that the structure's symmetry forbids. Where it makes a site's atoms differ, the largest is given. An NQR line leaves out the hyperfine field of that order, which would split it.", "The remaining notes are on the crystal's structure and ground state.", "Nearly all the compounds of Am from which the hull is built are copies of like elements' compounds, so a missing competing phase is likelier than usual.", "A partly filled 5f shell has several states in r²SCAN, and a calculation can end in one that is up to 0.1 eV per atom above the lowest, with another gap and another ranking of the magnetic orders. In our tests against measurement, r²SCAN bound trivalent americium too weakly, by about 0.8 eV for each Am atom, and tetravalent by 0.4. So it can make americium divalent where it really isn't.", "The ground state's moments on americium are the spins alone, without the orbital moments that spin–orbit coupling brings. In trivalent americium, the usual kind, the orbital moment cancels the spin, so americium may really have no moment.", "r²SCAN puts the filled 5f levels of americium too high and the empty ones too low, which can close a gap.", "Without a U, r²SCAN+rVV10 can turn an insulating sulfide or selenide with moments into a metal, as r²SCAN did GaV₄S₈ in our tests, though most such metals had no gap in HSE06 either.", "r²SCAN+rVV10 can give a metal moments that are too large, or that the real one lacks, and can choose the wrong order."], "caution": "Some of these results are doubtful; see the notes after them.", "structure": {"cell": {"a": 4.152, "b": 15.706, "c": 10.975}, "sites": [["Cs", "4c", 0, 0.2616, 0.25], ["Co", "4c", 0, 0.5353, 0.25], ["Am", "4a", 0, 0, 0], ["Se", "4c", 0, 0.946, 0.25], ["Se", "8f", 0, 0.3818, 0.5658]], "relaxed_in": "r²SCAN+rVV10", "starting_structure": "a guess, made by putting other elements into another crystal's structure, with its cell estimated from like compounds, by learned potentials and a fit to DFT's volumes"}, "values": {"sites": {"Cs": {"Vzz_1e21_V_per_m2": 5.25, "asymmetry": 0.93, "isotope": "133Cs", "quadrupole_coupling_size_MHz": 0.435, "highest_NQR_line_MHz": 0.085}, "Co": {"Vzz_1e21_V_per_m2": 2.42, "asymmetry": 0.8, "Vzz_axis": "along a", "isotope": "59Co", "quadrupole_coupling_size_MHz": 24.6, "highest_NQR_line_MHz": 4.9}, "Am": {"Vzz_1e21_V_per_m2": null}, "Se1": {"Vzz_1e21_V_per_m2": 9.76, "asymmetry": 0.62}, "Se2": {"Vzz_1e21_V_per_m2": 7.71, "asymmetry": 0.28}}}, "ground_state": {"method": "r²SCAN+rVV10", "program": "dft", "energy_above_hull_meV_per_atom": 0, "magnetic_order": "antiferromagnetic", "kind_of_order_is_decided_in_this_method": false}, "notes_on_the_results": {"notes": ["In 10²¹ V/m², Vzz comes out as +7.27 (asymmetry 0.33) at Am. That isn't given as a value, since the f shell may be partly filled, and this calculation can't be relied on for which of its orbitals are filled.", "By Löwdin's projections, Co's d orbitals hold 7.51 electrons, and dxy + dx²−y² − (dxz + dyz)/2 − dz² is +0.06, with z along the axis of Vzz. These counts move charge from anions to cations, so they compare only between sites with like neighbours, and to about 0.03 electron. A positive imbalance makes Vzz more positive, but uneven p orbitals, which aren't counted, often outweigh it.", "At Cs, Se1 and Se2, a coarser mesh of k-points may change the gradient by up to a quarter, or by 0.04 × 10²¹ V/m² where it is small.", "Where the asymmetry is near 1, Vzz's sign and axis say little.", "The remaining notes are on the crystal's structure and ground state.", "The magnetic order is undecided, since the lowest states are too close to rank with confidence.", "Spin–orbit coupling takes the ground state's density of states at the Fermi level from 0.41 to 0.52 per eV per atom."]}, "run_times": {"this_property": ["r²SCAN+rVV10 single point with electric field gradients, 2 runs (24 atoms, spin-polarised): 5.7 min (144 k-points) and 6.6 min (264 k-points) on 16 vCPUs (Intel Xeon).", "r²SCAN+rVV10 single point (24 atoms, 144 k-points, spin-polarised): 6.1 min on 16 vCPUs (Intel Xeon).", "Together these used 4.9 vCPU-hours."]}}